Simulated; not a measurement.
{"formula": "Y4Pd3", "space_group": "R-3m", "property": "orbital make-up of the electronic states", "method": {"name": "r²SCAN, with Löwdin's projections of the states", "program": "our DFT code", "known_error": "In our tests on 61 crystals, our DFT code and VASP agreed within 0.05 eV on a centre and 1 point on a share nine times in ten, but another choice of orbitals often changes a share by 10 to 60% of itself, and typically moves a centre by 0.1 eV, or by 0.3 for an early metal's d and 0.7 for a metal's p."}, "notes": ["Our DFT code projects the states on free atoms' orbitals, made orthogonal by Löwdin's method, and our own script averages over energy, so counts and shares are approximate.", "A shell's centre is the mean energy of the middle 80% of its filled states, over all its element's atoms, and its marks are the means around their 10% and 90% points. Its count includes its share of the bonds, so a formally empty shell has one too.", "Energies are from the Fermi level, and states are counted down to −12 eV, or −17 for Y 4d. A shell may have gaps between its marks, so its centre is a mean and needn't be a level. Weight in a distant band can pull a mark far out, and the centre too.", "Densities of states are of both spins, and are converged to about 5%, except beside narrow peaks and in dips. Those at the Fermi level are averaged over about 0.1 eV, so beside a steep edge they take in its tail.", "The rest of the states lies in shells that aren't named, such as most elements' outer s, or in no orbital, as between the atoms. Most metals' empty p shells aren't projected on, so their neighbours' counts and shares take in part of that weight.", "The d shell of Y is wide enough to take in part of the neighbours' states, so its weight in the filled states and at the Fermi level can be too high."], "values": {"filled_shells": {"Y 4d": {"electrons_per_atom": 2.0, "centre_eV": -2.13, "lower_mark_eV": -4.2, "upper_mark_eV": -0.3}, "Pd 4d": {"electrons_per_atom": 9.3, "centre_eV": -3.6, "lower_mark_eV": -4.2, "upper_mark_eV": -2.8}}, "states_at_the_fermi_level_per_eV_per_atom": 0.69, "mean_states_per_eV_per_atom_in_ranges_from_the_fermi_level": {"−1.5 to 0 eV": 0.5, "−0.3 to 0 eV": 0.69, "0 to 0.3 eV": 0.67, "0 to 1.5 eV": 1.1}, "shares_at_the_fermi_level_percent": {"Y 4d": 66, "Pd 4d": 11, "the rest": 23}, "states_at_the_fermi_level_per_eV_per_atom_of_its_element": {"Y 4d": 0.79, "Pd 4d": 0.17}}, "structure": {"cell": {"a": 4.912, "c": 24.11}, "sites": [["Y", "6c", 0, 0, 0.1254], ["Y", "6c", 0, 0, 0.3756], ["Pd", "3a", 0, 0, 0], ["Pd", "6c", 0, 0, 0.2497]], "relaxed_in": "r²SCAN", "starting_structure": "a calculated one from the Alexandria database"}, "ground_state": {"method": "r²SCAN", "program": "our DFT code", "energy_above_hull_meV_per_atom": 73, "magnetic_order": "none"}, "notes_on_the_results": {"notes": ["Within 1.5 eV of the Fermi level the density of states, per eV and atom and averaged over about 0.1 eV, is highest (1.52) at +1.30 eV. Within 1.5 eV of the Fermi level it is lowest (0.29) at −1.10 eV."]}, "run_times": {"this_property": ["Our DFT code, r²SCAN single point with density of states (7 atoms, 9×9×9 k-mesh, 16×16×16 k-mesh for the density of states): 17 s on 16 vCPUs (AMD EPYC)."]}}